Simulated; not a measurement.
{"reaction": "Zn(iPr)2 + H2O → Zn(iPr)(OH) + C3H8", "what": "Exchange of iPr in diisopropylzinc with H2O, in the gas", "ligands": {"iPr": "isopropyl", "OH": "hydroxo"}, "about": "Each species is calculated as one uncharged molecule in vacuum, in its lowest form found, whatever its form in a real solid, liquid or vapour. Molecules are chosen to fill series, and some have never been made.", "series": ["Exchange of X in ZnX2 with H2O, in the gas", "Exchange of iPr in Zn(iPr)2 with a co-reactant, in the gas"], "method": {"program": "The DFT code, in Gaussian basis sets, with all electrons and scalar relativity (X2C).", "structures": "Shapes, conformers and spins were searched with the learned potential OrbMol-v2. The lowest few of each spin were then relaxed in PBE0-D3(BJ), which also gave the harmonic vibrations. That used x2c-TZVPPall on C and H, and the energies' basis on other atoms.", "energies": "Single points on those structures, each with a search for lower electronic states, in x2c-TZVPPall (quadruple zeta from K on) with added diffuse functions, and with no counterpoise correction. Open shells are unrestricted, and so is a singlet where that lowers it. Each species has the spin that is lowest in ωB97M-V, which is the main method. ωB97M(2) is a double hybrid.", "CCSD(T)": "On restricted Hartree–Fock orbitals, in x2c-TZVPPall, plus MP2's change on going to x2c-QZVPPall with added diffuse functions. Hf to Hg instead have cc-pwCVTZ-PP and cc-pwCVQZ-PP, with core potentials. The valence is correlated, with any shells just under it, and the rest is frozen. It isn't extrapolated to a complete basis.", "thermal_terms": "An ideal gas at 1 bar, of rigid rotors with PBE0-D3(BJ)'s unscaled harmonic vibrations. The entropy of modes under about 100 cm⁻¹ is damped by Grimme's formula. Only one conformer counts, so entropies and free energies of floppy molecules are rough. All the methods share these terms, and the spin–orbit shift.", "charges_and_bond_orders": "Intrinsic charges and spin populations come from the DFT code's own form of intrinsic atomic orbitals, and bond orders are Wiberg–Mayer indices in similar orbitals.", "spin_orbit_coupling": "Only degenerate radicals' first-order lowering is counted, from their PBE0 orbitals, or for a free atom from the DFT code's built-in PBE atom."}, "check_against_measurements": "This reaction counts as unchecked, as the check had too few cases like it. On 30 measured exchange enthalpies (nearly all the mean, per ligand, of replacing all of a centre's halides, methyls or hydrides with HF or water), ωB97M-V is off by a mean of 5 kJ/mol (11%), and passes the marks that were set beforehand.", "check_of_the_search": "Of 139 random reactions that were searched again, with 2.5 times the effort and other random starts, 0 of 263 species and 2 of 32 saddles came out over 4 kJ/mol lower. The largest fall in a barrier was 41 kJ/mol (13%). The reaction enthalpies moved by a mean of 0.1 kJ/mol (0.04%). That leaves out 1 whose repeat hadn't ended.", "products_less_reactants": {"enthalpy_at_298_K_kJ_per_mol": {"ωB97M-V": -84.5, "PBE0-D3(BJ)": -80.8, "r²SCAN-D4": -88.8, "ωB97M(2)": -85.5, "CCSD(T)": -78.0}, "agreement": "The 5 values agree on its sign. They span 11 kJ/mol, or 13% of ωB97M-V's.", "its_parts_kJ_per_mol": {"ωB97M-V electronic energy": -87.4, "spin–orbit shift": 0.0, "PBE0-D3(BJ) zero-point energy": 6.3, "heating to 298 K": -3.4}, "PBE0-D3(BJ)_entropy_at_298_K_J_per_mol_K": 23, "ωB97M-V_Gibbs_energy_at_1_bar_kJ_per_mol": {"298 K": -91, "500 K": -97, "700 K": -102}, "D3(BJ)_dispersion's_part_of_PBE0's_value_kJ_per_mol": 5.3}, "barrier": {"path": "One step, in the reactant's spin, in which one molecule of the co-reactant binds to the centre, and passes a hydrogen to the leaving ligand's donor atom. No other mechanism was searched, and one may be faster. Any complex of the two reactants isn't calculated here. Where a Lewis acid meets a base such as NH3 or H2O, the barrier from their complex can be higher by 100 kJ/mol or more.", "search": "It's the lowest found in 24 tries with the learned potential OrbMol-v2, refined in PBE0-D3(BJ). Only the potential's own saddle, which lies close by, was followed downhill to both sides.", "check_against_measurements": "This kind of step is unchecked, as the check had no such case. A check on 9 measured activation energies (of β-hydride elimination from alkyls of B, Al and Ga, and of the decay of SiH4, Si2H6 and GeH4) missed its marks, as only 5 gave a saddle in PBE0. With ωB97M-V added for such saddles, 9 of the same cases give one, and ωB97M-V is off by a mean of 10 kJ/mol (6.3%), and most on Si2H6, whose saddle lies under its products. Its changes between like molecules are 83% off, and too few are clear for a verdict.", "from_the_separate_reactants_to_the_saddle_without_tunnelling": {"enthalpy_at_298_K_kJ_per_mol": {"ωB97M-V": 75.0, "PBE0-D3(BJ)": 67.4, "r²SCAN-D4": 59.4, "ωB97M(2)": 78.2, "CCSD(T)": 73.8}, "agreement": "The 5 values agree on its sign. They span 19 kJ/mol, or 25% of ωB97M-V's.", "its_parts_kJ_per_mol": {"ωB97M-V electronic energy": 83.7, "spin–orbit shift": 0.0, "PBE0-D3(BJ) zero-point energy": -4.3, "heating to 298 K": -4.4}, "PBE0-D3(BJ)_entropy_at_298_K_J_per_mol_K": -148, "ωB97M-V_Gibbs_energy_at_1_bar_kJ_per_mol": {"298 K": 119, "500 K": 150, "700 K": 181}, "D3(BJ)_dispersion's_part_of_PBE0's_value_kJ_per_mol": -10.6}, "saddle_in_PBE0-D3(BJ)": {"imaginary_wavenumber_cm⁻¹": 1352, "breaking": [{"bond": "O–H", "length_Å": 1.224, "order": 0.41}, {"bond": "Zn–C", "length_Å": 2.214, "order": 0.15}], "forming": [{"bond": "C–H", "length_Å": 1.452, "order": 0.44}, {"bond": "Zn–O", "length_Å": 2.019, "order": 0.19}], "moving_hydrogen's_intrinsic_charge_e": 0.26, "centre's_intrinsic_charge_e": 1.28, "atoms_Å": "Zn 0.000 0.000 0.000; C -1.214 0.675 -2.526; C -1.581 0.174 -1.132; C -2.384 -1.119 -1.215; H -2.112 0.802 -3.144; H -0.567 -0.033 -3.053; H -0.697 1.636 -2.503; H -2.205 0.935 -0.651; H -1.801 -1.931 -1.660; H -3.275 -0.987 -1.843; H -2.725 -1.463 -0.236; C 1.724 -2.174 -0.707; C 1.386 -1.593 0.666; C 0.411 -2.481 1.438; H 2.154 -3.179 -0.624; H 2.446 -1.557 -1.248; H 0.838 -2.270 -1.345; H 2.324 -1.586 1.241; H -0.545 -2.595 0.917; H 0.196 -2.080 2.431; H 0.811 -3.494 1.574; O 1.305 1.012 1.161; H 1.514 -0.178 0.966; H 1.951 1.612 0.783"}}, "rates": {"method": "Transition-state theory for this one path, with no tunnelling or recrossing, for a free precursor molecule in 100 Pa of the co-reactant. It's capped where the step or its reverse would outrun the collisions of hard spheres 5 Å across. Where the two bind by over about 90 kJ/mol, most of the precursor can be held as their complex, and reacts more slowly than this. It's the forward rate alone, in the high-pressure limit, so a small molecule at a reactor's pressure can be far slower, and a surface far faster. The rates aren't checked against measurements, and an error of 10 kJ/mol changes one 8-fold at 300 °C. The methods share their entropies, whose error can be tenfold too, and isn't in the spread.", "200 °C": {"log10_of_the_rate_per_s": {"ωB97M-V": -6.1, "PBE0-D3(BJ)": -5.3, "r²SCAN-D4": -4.4, "ωB97M(2)": -6.5, "CCSD(T)": -6.0}, "spread_across_methods_in_powers_of_ten": 2.1, "in_ωB97M-V": {"set_by": "the saddle", "ΔH_kJ_per_mol": 76, "log10_of_the_prefactor_of_exp(−ΔH/RT)_per_s": 2.2}}, "300 °C": {"log10_of_the_rate_per_s": {"ωB97M-V": -4.6, "PBE0-D3(BJ)": -3.9, "r²SCAN-D4": -3.2, "ωB97M(2)": -4.9, "CCSD(T)": -4.5}, "spread_across_methods_in_powers_of_ten": 1.7, "in_ωB97M-V": {"set_by": "the saddle", "ΔH_kJ_per_mol": 76, "log10_of_the_prefactor_of_exp(−ΔH/RT)_per_s": 2.3}}, "400 °C": {"log10_of_the_rate_per_s": {"ωB97M-V": -3.5, "PBE0-D3(BJ)": -2.9, "r²SCAN-D4": -2.3, "ωB97M(2)": -3.8, "CCSD(T)": -3.5}, "spread_across_methods_in_powers_of_ten": 1.5, "in_ωB97M-V": {"set_by": "the saddle", "ΔH_kJ_per_mol": 77, "log10_of_the_prefactor_of_exp(−ΔH/RT)_per_s": 2.4}}}, "species": [{"species": "Zn(iPr)2", "name": "diisopropylzinc", "formula": "C6H14Zn", "spin": "singlet", "starts_relaxed": {"by the learned potential": 32, "by DFT, until clearly higher": 3}, "in_PBE0-D3(BJ)": {"bonds_to_the_centre": [{"ligand": "iPr", "count": 2, "distances_Å": {"Zn–C": 1.955}, "bond_order": 0.52, "relaxed_force_constant_N_per_m": 205, "ligand's_intrinsic_charge_e": -0.56}], "angles_degrees": {"C–Zn–C": [180]}, "centre's_charge_e": {"intrinsic": 1.12, "Bader": 0.79}, "dipole_moment_D": 0.3, "highest_filled_level_eV": -6.17, "orbital_gap_eV": 5.81, "zero_point_energy_kJ_per_mol": 485.9, "entropy_at_298_K_J_per_mol_K": 429, "strongest_harmonic_infrared_bands_[cm⁻¹,km/mol]": [[553, 29], [3002, 271], [3011, 36], [3067, 134], [3098, 134]], "atoms_Å": "Zn 0.000 0.000 0.000; C -1.048 1.700 -2.101; C -1.489 0.937 -0.854; C -2.650 0.000 -1.178; H -1.888 2.248 -2.547; H -0.666 1.027 -2.874; H -0.263 2.430 -1.889; H -1.843 1.670 -0.119; H -2.361 -0.771 -1.899; H -3.489 0.550 -1.626; H -3.035 -0.511 -0.293; C 2.189 -1.896 -0.121; C 1.487 -0.946 0.846; C 1.055 -1.684 2.111; H 3.040 -2.395 0.362; H 2.574 -1.384 -1.006; H 1.518 -2.687 -0.469; H 2.207 -0.171 1.138; H 0.319 -2.463 1.893; H 0.611 -1.017 2.854; H 1.908 -2.182 2.589"}}, {"species": "H2O", "name": "water", "formula": "H2O", "smiles": "O", "spin": "singlet"}, {"species": "Zn(iPr)(OH)", "name": "hydroxo(isopropyl)zinc", "formula": "C3H8OZn", "spin": "singlet", "starts_relaxed": {"by the learned potential": 32, "by DFT, until clearly higher": 1}, "in_PBE0-D3(BJ)": {"bonds_to_the_centre": [{"ligand": "iPr", "count": 1, "distances_Å": {"Zn–C": 1.931}, "bond_order": 0.64, "relaxed_force_constant_N_per_m": 220, "ligand's_intrinsic_charge_e": -0.49}, {"ligand": "OH", "count": 1, "distances_Å": {"Zn–O": 1.772}, "bond_order": 0.42, "relaxed_force_constant_N_per_m": 343, "ligand's_intrinsic_charge_e": -0.76}], "angles_degrees": {"C–Zn–O": [176]}, "centre's_charge_e": {"intrinsic": 1.24, "Bader": 0.96}, "dipole_moment_D": 1.98, "highest_filled_level_eV": -7.33, "orbital_gap_eV": 6.72, "zero_point_energy_kJ_per_mol": 277.3, "entropy_at_298_K_J_per_mol_K": 373, "strongest_harmonic_infrared_bands_[cm⁻¹,km/mol]": [[688, 145], [3013, 98], [3080, 56], [3109, 56], [3931, 48]], "atoms_Å": "Zn 0.000 0.000 0.000; C 1.173 0.697 -2.535; C -0.012 1.030 -1.633; C -1.331 0.885 -2.388; H 1.160 1.323 -3.435; H 1.146 -0.343 -2.872; H 2.133 0.856 -2.041; H 0.084 2.075 -1.317; H -2.193 1.181 -1.787; H -1.330 1.510 -3.289; H -1.499 -0.144 -2.717; O -0.068 -1.028 1.442; H 0.434 -0.735 2.202"}}, {"species": "C3H8", "name": "propane", "formula": "C3H8", "smiles": "CCC", "spin": "singlet"}], "run_times": ["search over shapes, conformers and spins, with the learned potential OrbMol-v2, 4 runs (3 to 21 atoms): 13 to 79 s each on 4 vCPUs (AMD EPYC).", "PBE0-D3(BJ) relaxations and vibrations, in the DFT code (21 atoms): 136 s on 8 vCPUs (AMD EPYC).", "single points in four functionals, with PBE0's charges and bond orders, in the DFT code, 2 runs (21 to 24 atoms): 87 to 159 s each on 8 vCPUs (AMD EPYC).", "PBE0-D3(BJ) relaxations and vibrations, in the DFT code, 3 runs (3 to 13 atoms): 7 to 119 s each on 4 vCPUs (AMD EPYC).", "single points in four functionals, with PBE0's charges and bond orders, in the DFT code, 3 runs (3 to 13 atoms): 13 to 104 s each on 4 vCPUs (AMD EPYC).", "CCSD(T) in a triple-zeta basis, and MP2 in a quadruple-zeta one, in the DFT code, 2 runs (13 to 21 atoms): 91 to 655 s each on 16 vCPUs (AMD EPYC).", "CCSD(T) in a triple-zeta basis, and MP2 in a quadruple-zeta one, in the DFT code (3 atoms): 3 s on 4 vCPUs (AMD EPYC).", "CCSD(T) in a triple-zeta basis, and MP2 in a quadruple-zeta one, in the DFT code (11 atoms): 12 s on 8 vCPUs (AMD EPYC).", "search for the saddle point, with the learned potential OrbMol-v2 (24 atoms): 638 s on 4 vCPUs (AMD EPYC).", "PBE0-D3(BJ) saddle search and vibrations, in the DFT code (24 atoms): 175 s on 8 vCPUs (AMD EPYC).", "CCSD(T) in a triple-zeta basis, and MP2 in a quadruple-zeta one, in the DFT code (24 atoms): 29 s on one H200."]}